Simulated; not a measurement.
{"material": "amorphous La₀.₈Hf₀.₂O₁.₃₇N₀.₁₅ on Si", "family": "amorphous insulators on silicon, germanium and other cubic channels", "design": {"channel": "Si", "host": "La", "guest": "Hf", "share": 0.2, "nitrogen": 0.1}, "what": "one cell of amorphous La₀.₈Hf₀.₂O₁.₃₇N₀.₁₅", "formula": "Hf7La29N5O50", "method": "Quenched from the melt with the learned potential PET-MAD, which also gave the vibrations, and relaxed with its cell in r²SCAN (our DFT code). The gap with vibrations is from one snapshot, so its difference from the gap at rest is noisy. A gap is at Γ. It passes over one filled level for every 20 anions, and up to as many empty ones that are spread over fewer than ten atoms. The optical permittivity is from r²SCAN in VASP.", "check_against_measurements": {"summary": "This method failed its check, against internal photoemission from one group on 12 channels and photoemission from seven groups on silicon. Between channels, a change in the insulator's conduction edge over the channel's valence edge was 0.68 eV off (root mean square), where 0.5 was allowed and predicting no change gives 0.70. A change of insulator was 0.69 eV off for electrons, against 0.64, and 0.87 for holes, against 0.92. Without silica, both were about twice as far off as predicting no change. Against internal photoemission, the conduction edges of insulators other than silica lay 0.5 eV too low on silicon, on average, and 0.5 eV too high on germanium. Barriers for holes were 0.7 eV too high on average, and Al₂O₃'s and HfO₂'s on silicon 0.9 to 2.3 eV too high. Nine of the alloy channels weren't compared, SiGe among them. The channel's gap, which the barrier for electrons subtracts, is unchecked, as are the density, the permittivity and the bonds.", "properties": {}}, "caveats": ["By our own rule, a cell is partly crystallised if its cations' strongest Bragg peak is over half a perfect crystal's. Glassy ones have 0.15 to 0.4 of it, and some lie between.", "The hybrid's gaps of these glasses can miss those of real films by about 2 eV either way. Silica's is 9.9 eV against a measured 8.9 (Afanas'ev and Stesmans, 2000)."], "quench_ps": 14.1, "partly_crystallised": false, "density_g_cm3": 6.763, "optical_permittivity_zz": 4.472, "gap_ev": {"r2scan": 3.159, "hse06": 3.976, "dielectric_dependent_pbe0": 4.506, "dielectric_dependent_pbe0_with_vibrations": 4.424}, "cations": {"Hf": {"anions_around": 5.429, "median_bond_angstrom": 2.075}, "La": {"anions_around": 6.414, "median_bond_angstrom": 2.468}}, "largest_force_left_ev_angstrom": 0.024, "structure_from_learned_potential": {"lattice_angstrom": [[11.446, 0.0, 0.0], [0.0, 11.446, 0.0], [0.0, 0.0, 11.446]], "sites_fractional": [["O", 0.2841, 0.7943, 0.513], ["O", 0.7596, 0.5338, 0.2936], ["La", 0.671, 0.2714, 0.5841], ["La", 0.0829, 0.3927, 0.9883], ["O", 0.3841, 0.7575, 0.2019], ["La", 0.3908, 0.6127, 0.0261], ["La", 0.9162, 0.9263, 0.0751], ["La", 0.1421, 0.7384, 0.1949], ["N", 0.0397, 0.4503, 0.5788], ["O", 0.9713, 0.3885, 0.1674], ["O", 0.7788, 0.9202, 0.7615], ["O", 0.1396, 0.9461, 0.1509], ["O", 0.2253, 0.5955, 0.3371], ["Hf", 0.3611, 0.2633, 0.0362], ["La", 0.3966, 0.6865, 0.3852], ["O", 0.5221, 0.6031, 0.8651], ["O", 0.4204, 0.0494, 0.5527], ["O", 0.8777, 0.2198, 0.4733], ["O", 0.9868, 0.7247, 0.0701], ["La", 0.6202, 0.802, 0.1872], ["La", 0.6322, 0.9451, 0.6251], ["O", 0.6137, 0.1118, 0.7453], ["O", 0.6282, 0.6509, 0.6234], ["La", 0.3546, 0.9564, 0.1339], ["O", 0.7581, 0.2707, 0.2628], ["O", 0.2788, 0.6108, 0.8247], ["O", 0.2448, 0.2991, 0.8874], ["La", 0.8943, 0.4051, 0.376], ["O", 0.5981, 0.6, 0.114], ["O", 0.4949, 0.261, 0.3736], ["Hf", 0.8504, 0.7913, 0.4008], ["O", 0.1152, 0.0292, 0.4983], ["O", 0.0307, 0.7253, 0.6912], ["O", 0.0158, 0.9241, 0.8922], ["O", 0.3016, 0.5474, 0.5707], ["La", 0.133, 0.1058, 0.2834], ["La", 0.668, 0.76, 0.8661], ["O", 0.6664, 0.7515, 0.3893], ["O", 0.4921, 0.8443, 0.7487], ["O", 0.9695, 0.2271, 0.9669], ["La", 0.2093, 0.4211, 0.2323], ["La", 0.7906, 0.0799, 0.3485], ["N", 0.3897, 0.4152, 0.1248], ["N", 0.2337, 0.9509, 0.7287], ["La", 0.105, 0.6431, 0.5148], ["La", 0.5772, 0.0808, 0.9816], ["La", 0.4057, 0.187, 0.7447], ["O", 0.2582, 0.2701, 0.6298], ["O", 0.6351, 0.0861, 0.4791], ["La", 0.8182, 0.5865, 0.0837], ["Hf", 0.4794, 0.0889, 0.3808], ["La", 0.6341, 0.4247, 0.8765], ["O", 0.319, 0.0221, 0.3415], ["La", 0.8296, 0.1559, 0.823], ["La", 0.8771, 0.5194, 0.6949], ["Hf", 0.3572, 0.9023, 0.8513], ["O", 0.8146, 0.8863, 0.2552], ["O", 0.9399, 0.1164, 0.2049], ["La", 0.5906, 0.4101, 0.2223], ["O", 0.4558, 0.1489, 0.1315], ["Hf", 0.6795, 0.5903, 0.4671], ["La", 0.1031, 0.7147, 0.8862], ["O", 0.2031, 0.2316, 0.1196], ["La", 0.063, 0.231, 0.5641], ["Hf", 0.8547, 0.2508, 0.1123], ["La", 0.4338, 0.6483, 0.6925], ["La", 0.1984, 0.4482, 0.7281], ["O", 0.7754, 0.5875, 0.8831], ["O", 0.7533, 0.4388, 0.5188], ["O", 0.276, 0.8081, 0.9745], ["La", 0.3679, 0.3711, 0.4881], ["O", 0.8568, 0.6451, 0.5012], ["La", 0.9758, 0.9193, 0.6782], ["N", 0.3535, 0.0611, 0.9258], ["N", 0.7737, 0.3367, 0.7526], ["O", 0.5214, 0.8815, 0.001], ["O", 0.5222, 0.5241, 0.4032], ["Hf", 0.2662, 0.9616, 0.5533], ["O", 0.7731, 0.11, 0.0274], ["O", 0.1808, 0.5662, 0.0777], ["O", 0.8397, 0.9233, 0.5079], ["O", 0.4934, 0.3534, 0.6512], ["O", 0.0182, 0.7578, 0.3585], ["O", 0.1781, 0.2875, 0.3827], ["O", 0.4995, 0.2684, 0.9182], ["La", 0.1375, 0.0891, 0.8958], ["O", 0.7409, 0.3801, 0.051], ["O", 0.0339, 0.5135, 0.8424], ["O", 0.0091, 0.1225, 0.7334], ["O", 0.7585, 0.7924, 0.0398], ["O", 0.5588, 0.9833, 0.267]]}, "structure_after_r2scan": {"lattice_angstrom": [[11.757, -0.041, -0.178], [-0.041, 10.806, -0.052], [-0.178, -0.052, 11.883]], "sites_fractional": [["O", 0.2939, 0.7975, 0.546], ["O", 0.7593, 0.611, 0.2867], ["La", 0.6736, 0.2735, 0.5673], ["La", 0.0953, 0.403, 0.0395], ["O", 0.4163, 0.7591, 0.1883], ["La", 0.3966, 0.6132, 0.0233], ["La", 0.9284, 0.9315, 0.0691], ["La", 0.118, 0.7137, 0.2183], ["N", 0.0238, 0.4517, 0.5852], ["O", 0.9335, 0.409, 0.1739], ["O", 0.769, 0.8438, 0.7191], ["O", 0.1426, 0.9295, 0.1857], ["O", 0.2451, 0.6244, 0.358], ["Hf", 0.3632, 0.2566, 0.0368], ["La", 0.4032, 0.7505, 0.3852], ["O", 0.5155, 0.6188, 0.8481], ["O", 0.3945, 0.0853, 0.5802], ["O", 0.8656, 0.2399, 0.4502], ["O", 0.9984, 0.7126, 0.0596], ["La", 0.633, 0.777, 0.1851], ["La", 0.6405, 0.9108, 0.5872], ["O", 0.6636, 0.1024, 0.71], ["O", 0.5413, 0.6805, 0.5574], ["La", 0.3366, 0.945, 0.1342], ["O", 0.7197, 0.2308, 0.2038], ["O", 0.2727, 0.607, 0.8369], ["O", 0.2389, 0.3173, 0.924], ["La", 0.8836, 0.4485, 0.3827], ["O", 0.6177, 0.5864, 0.0774], ["O", 0.4535, 0.2773, 0.3731], ["Hf", 0.8435, 0.7621, 0.3895], ["O", 0.1268, 0.0274, 0.5001], ["O", 0.0363, 0.7204, 0.6882], ["O", 0.0109, 0.9284, 0.8872], ["O", 0.2903, 0.5068, 0.6044], ["La", 0.1347, 0.1199, 0.2898], ["La", 0.655, 0.7811, 0.8713], ["O", 0.6573, 0.7873, 0.3956], ["O", 0.493, 0.8856, 0.7528], ["O", 0.9856, 0.228, 0.9792], ["La", 0.3068, 0.4293, 0.2744], ["La", 0.7925, 0.0683, 0.3374], ["N", 0.422, 0.4154, 0.1147], ["N", 0.2353, 0.9364, 0.7554], ["La", 0.1299, 0.6257, 0.5259], ["La", 0.6024, 0.082, 0.0524], ["La", 0.477, 0.1413, 0.7624], ["O", 0.2135, 0.2299, 0.6842], ["O", 0.6234, 0.0847, 0.4528], ["La", 0.831, 0.5833, 0.0494], ["Hf", 0.4962, 0.103, 0.3306], ["La", 0.6239, 0.4337, 0.8594], ["O", 0.3718, 0.9821, 0.3419], ["La", 0.8297, 0.1975, 0.8285], ["La", 0.8806, 0.5499, 0.7055], ["Hf", 0.3665, 0.9064, 0.8738], ["O", 0.8486, 0.8703, 0.2558], ["O", 0.9473, 0.1237, 0.2103], ["La", 0.6022, 0.4201, 0.2067], ["O", 0.4462, 0.1467, 0.1641], ["Hf", 0.6413, 0.6018, 0.443], ["La", 0.1083, 0.7316, 0.8849], ["O", 0.2248, 0.2517, 0.1519], ["La", 0.038, 0.233, 0.5586], ["Hf", 0.8588, 0.2492, 0.1048], ["La", 0.3997, 0.666, 0.6931], ["La", 0.1788, 0.4358, 0.759], ["O", 0.7656, 0.6002, 0.8672], ["O", 0.6875, 0.4225, 0.4222], ["O", 0.2795, 0.8052, 0.9838], ["La", 0.345, 0.3024, 0.5408], ["O", 0.8053, 0.6247, 0.5144], ["La", 0.9485, 0.9102, 0.6766], ["N", 0.3437, 0.0697, 0.9472], ["N", 0.765, 0.3667, 0.7253], ["O", 0.5171, 0.8832, 0.9971], ["O", 0.5069, 0.566, 0.3343], ["Hf", 0.2614, 0.9715, 0.5905], ["O", 0.7921, 0.0925, 0.0095], ["O", 0.2104, 0.5557, 0.1265], ["O", 0.8448, 0.9114, 0.4946], ["O", 0.5047, 0.3257, 0.6748], ["O", 0.9926, 0.668, 0.3723], ["O", 0.1854, 0.2913, 0.4027], ["O", 0.5186, 0.2501, 0.9395], ["La", 0.1444, 0.1102, 0.8539], ["O", 0.7656, 0.3624, 0.9988], ["O", 0.03, 0.5143, 0.8725], ["O", 0.9777, 0.1272, 0.72], ["O", 0.7638, 0.805, 0.039], ["O", 0.6082, 0.9967, 0.2347]]}, "run_times": ["r²SCAN and HSE06 on the channel's crystal in our DFT code (8 atoms): 26 s on 16 vCPUs (Intel Xeon).", "melt, quench and vibrations of the glass with PET-MAD, 6 runs (91 atoms): 1,690 to 2,629 s each on 4 vCPUs (AMD EPYC).", "r²SCAN relaxation of the glass in our DFT code, 6 runs (91 atoms): 607 to 926 s each on 16 vCPUs (AMD EPYC, Intel Xeon).", "levels of the glass in our DFT code, once with HSE06 and twice with dielectric-dependent PBE0, 6 runs (91 atoms): 350 to 591 s each on 16 vCPUs (AMD EPYC, Intel Xeon).", "melt and quench of the insulator on the channel with PET-MAD, 10 runs (204 atoms): 463 to 1,085 s each on 16 vCPUs (AMD EPYC, Intel Xeon).", "r²SCAN relaxation of the stack in our DFT code, 10 runs (204 atoms): 148 to 405 s each on 16 vCPUs (AMD EPYC, Intel Xeon)."]}